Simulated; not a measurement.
{"series": "Guests making the same hops into vacancies of amorphous WN, in which only the guest changes", "guest": "Si", "host": "amorphous WN", "what": "One Si atom on a site of W, hopping into a vacancy of that site's element beside it. A real glass needn't diffuse by vacancies, which can close up, above all when it's warm.", "method": "Plane-wave PAW DFT in our DFT code, in neutral cells at the host's own lattice, with a Gaussian smearing of 0.1 eV and no vibrational terms. r²SCAN relaxed the atoms to about 0.025 eV/Å, and ran climbing-image elastic bands to 0.06, at the one k-point (¼, ¼, ¼) and without the program's default test that a top has only one unstable direction. Its energies are single points with a search for lower electronic states, on a shifted 2×2×2 mesh, with a smooth cutoff centred on 510 eV, and are extrapolated to no smearing. PBEsol and RPBE have the same structures, scaled to the host's volume in that functional, with no relaxation or search of their own, so a very low barrier can come out negative. They start from r²SCAN's state, or for a foreign guest from V to Ni afresh, with a moment on it.", "search": "The learned potential PET-MAD-S 1.6 tried 24 random vacancies, each with up to three of its nearest like atoms. 24 stayed open at both ends of a hop with a barrier, and each took its easiest such hop. r²SCAN ran 12 of them for the host's own atom, and these are among those that it confirmed. So they aren't a fair sample of all its sites, and probably favour that atom over a guest. A guest starts from that atom's band. The potential also relaxed three bowed paths for it, and r²SCAN ran the lowest that went another way, if that was about as low. Other neighbours' hops, and the vacancy's way back round the guest, weren't tried.", "definitions": "The substitution energy is that of exchanging a host atom for the guest, with both elements as reservoirs. It and the binding count from any lower state to which the host relaxed once its atom was put back (host_settled_by_eV). A vacancy's formation energy is against its own element too. The binding is positive where the guest makes the vacancy cheaper to form. The barrier is the path's top over its start. The activation over the host's own atom is the guest's barrier, less that atom's on the same hop and less the binding. An element's reference is its crystal, relaxed in each functional: diamond-type Si; body-centred cubic W. A rate is (kT/h) exp(−barrier/kT), with that prefactor assumed, for a guest that is already at the start. It ignores the hop back, and so is no rate of diffusion. Neighbours lie within 0.45 Å of the sum of the two covalent radii. Charges and volumes are Bader's, and are null where the program warned of unstable basins at or beside the guest, and for Be, whose charges proved erratic. Moments are Hirshfeld's, and in a host that is otherwise no magnet a small one on the cell alone may be an artefact. atoms_near lists those within 3.6 Å of the guest, by their x, y and z from it in Å. band is at the one k-point, and gives each image's distance of the guest from its start in Å, and its energy in eV. Of the other bands, an unfinished one was usually stopped as too high, so its top is no saddle, and one to no well ends under 0.05 eV below its top. band's_warnings are the program's own codes. estimated_change_at_a_relaxed_volume_eV comes from the pressures and the bulk modulus, and isn't included in any value.", "lab_check": "This sort of host hasn't been checked. In metallic glasses, changes between guests in the main method's mean activation over the host's own atom missed those in measured activation energies of diffusion by 105% of their size.", "known_errors": "Sites differ, and one guest's barriers in one host scatter by a median 60% of their mean. A missed path leaves a barrier too high. Twice as many bowed paths from another seed moved 48 barriers by a mean of 0.000 eV (0.0% of their mean size). Going from the one k-point to the mesh moved 1309 barriers of voids and vacancies by a mean of 0.05 eV (5% of their mean size), and a 3×3×3 mesh then moved 16 voids' barriers by a mean of 0.02 eV (1% of their mean size). VASP's r²SCAN, on the same structures, differed from 23 barriers by a mean of 0.005 eV (0.5% of their mean size). The test of a top's order left 13 voids' barriers unchanged, 12 of them in metallic glasses. Three more, in trial cells of nitrides, gave no comparison, as the repeat found a lower start. No larger cell was tried.", "the_host": {"cells": "3 periodic cells with no surface, chosen from four or five for a low energy and no strong Bragg peak, though so small a cell can be partly ordered or demixed. Learned potentials quenched them from the melt (NEP89, under 1 GPa, at about 200 and 500 K/ps; PET-MAD-S 1.6 at about 300 K/ps), with springs to keep hot anions from pairing. The learned PET-MAD-S 1.6 annealed each briefly and kept whichever of 360 or more local disturbances, swaps of unlike atoms among them, lowered it, and r²SCAN relaxed it to about zero stress. Such a glass can still settle further, and a deposited film can be more porous, less pure or crystalline.", "atoms_in_a_cell": {"N": 56, "W": 56}, "in_r²SCAN_without_spin": {"density_g_cm3": 14.01, "one_cell's_rough_bulk_modulus_GPa": 280, "states_at_the_Fermi_level_per_eV_and_atom": 0.3, "mean_Bader_charges_e": {"N": -1.47, "W": 1.47}}}, "over_the_hops": {"on_W_sites": {"substitution_energy_eV": {"count": 4, "mean": {"r²SCAN": 0.37, "PBEsol": 0.47, "RPBE": 0.37}, "r²SCAN's_range": [-0.48, 0.84], "r²SCAN's_standard_error": 0.3, "methods'_agreement_beyond_0.05_eV": {"on_each_member's_sign": {"agree": 4, "disagree": 0}, "on_each_pair's_order": {"agree": 5, "disagree": 1}}}, "activation_over_the_host's_own_atom_eV": {"count": 1, "mean": {"r²SCAN": -1.02, "PBEsol": -1.1, "RPBE": -1.02}, "methods'_agreement_beyond_0.05_eV": {"on_each_member's_sign": {"agree": 1, "disagree": 0}}}}}, "hops": [{"hop": 1, "cell": 1, "between_sites_of": "W", "no_binding": "The guest's places with and without the vacancy are 1.1 Å apart, so the difference between two sites might count as binding.", "substitution_energy_eV": {"r²SCAN": 0.76, "PBEsol": 0.89, "RPBE": 0.65}, "barrier_of_the_host's_own_atom_eV": {"r²SCAN": 0.86, "PBEsol": 0.86, "RPBE": 0.79}, "vacancy's_formation_energy_with_no_guest_eV": {"PBEsol": 2.28, "RPBE": 1.37}, "barrier_in_VASP_on_the_same_structures_eV": {"r²SCAN": 0.06}, "in_r²SCAN": {"with_no_vacancy": {"distance_from_the_site_Å": 0.4, "neighbours": {"N": {"count": 1, "shortest_Å": 1.8, "mean_Å": 1.8}, "W": {"count": 7, "shortest_Å": 2.62, "mean_Å": 2.84}}, "charge_e": 0.73, "volume_Å³": 12.3, "moment_μB": 0.0}, "at_the_start": {"neighbours": {"N": {"count": 2, "shortest_Å": 1.73, "mean_Å": 1.77}, "W": {"count": 5, "shortest_Å": 2.53, "mean_Å": 2.8}}, "charge_e": 1.69, "volume_Å³": 9.5, "moment_μB": 0.0, "atoms_near": "N 0.81 0.16 -1.52; N -1.54 -0.82 0.43; N 0.13 -0.06 2.41; W 1.62 -1.13 1.58; W -2.37 1.15 0.40; N -1.65 1.51 -1.58; W 2.68 -0.36 -0.84; W -1.02 -2.00 1.80; N -1.67 -0.89 -2.26; N 1.15 2.46 1.29; N 2.02 -2.28 -0.17; W -0.36 0.77 -3.01; W -1.60 0.74 3.01; N -1.59 3.10 0.53"}, "at_the_top": {"neighbours": {"N": {"count": 2, "shortest_Å": 1.69, "mean_Å": 1.71}, "W": {"count": 5, "shortest_Å": 2.47, "mean_Å": 2.83}}, "charge_e": 2.0, "volume_Å³": 8.8, "moment_μB": 0.0, "atoms_near": "N 0.82 0.46 -1.41; N -1.58 -0.38 0.60; W 1.60 -0.79 1.71; N 0.10 0.29 2.55; N -1.68 -0.54 -2.08; W -1.04 -1.63 2.01; N 2.05 -1.94 -0.03; W 2.73 0.02 -0.69; N -1.62 1.86 -1.39; W -2.46 1.54 0.53; W -0.38 1.17 -2.88; N 1.10 2.82 1.40"}, "moving_most_across_the_top": "the guest", "at_the_end": {"neighbours": {"N": {"count": 4, "shortest_Å": 1.69, "mean_Å": 1.75}, "W": {"count": 4, "shortest_Å": 2.81, "mean_Å": 2.98}}, "charge_e": 3.09, "volume_Å³": 3.6, "moment_μB": 0.0}, "jump_Å": 1.59, "neighbours_left_behind": 2, "other_atoms_that_moved_over_1_Å": ["N 1.1"], "band": [[0.0, 0.0], [0.4, 0.11], [0.8, -0.19], [1.1, -1.1], [1.2, -1.32], [1.2, -1.37], [1.2, -1.4], [1.3, -1.51], [1.4, -2.21], [1.5, -2.35], [1.6, -2.57]], "moved_with_spin": false, "rise_in_the_cell's_pressure_from_start_to_top_GPa": -0.05, "estimated_change_at_a_relaxed_volume_eV": {"barrier": 0.0}}, "notes_on_the_results": {"doubts": ["At the end, a host atom lies over 1 Å from its place in the hop of the host's own atom."]}}, {"hop": 2, "cell": 1, "between_sites_of": "W", "no_binding": "The guest's places with and without the vacancy are 1.2 Å apart, so the difference between two sites might count as binding.", "substitution_energy_eV": {"r²SCAN": 0.84, "PBEsol": 0.77, "RPBE": 0.68}, "barrier_of_the_host's_own_atom_eV": {"r²SCAN": 0.85, "PBEsol": 0.78, "RPBE": 0.73}, "vacancy's_formation_energy_with_no_guest_eV": {"r²SCAN": 1.59, "PBEsol": 1.97, "RPBE": 1.27}, "in_r²SCAN": {"with_no_vacancy": {"distance_from_the_site_Å": 0.9, "neighbours": {"N": {"count": 2, "shortest_Å": 1.76, "mean_Å": 1.77}, "W": {"count": 6, "shortest_Å": 2.6, "mean_Å": 2.93}}, "charge_e": 1.46, "volume_Å³": 11.3, "moment_μB": 0.0}, "at_the_start": {"neighbours": {"N": {"count": 2, "shortest_Å": 1.7, "mean_Å": 1.72}, "W": {"count": 3, "shortest_Å": 2.53, "mean_Å": 2.86}}, "charge_e": 1.88, "volume_Å³": 10.0, "moment_μB": 0.0, "atoms_near": "N -0.71 -0.55 1.44; N -0.67 -0.77 -1.41; W 1.96 1.59 -0.13; N 1.44 1.06 1.82; N 2.87 -0.12 -0.81; W -0.79 -2.59 1.30; N -2.81 1.14 0.01; W -0.93 0.65 -2.84; W -0.03 -3.00 -1.26; N -2.72 -1.90 0.03; W 0.62 2.78 1.81; N 1.46 -2.18 -2.16; W -0.25 3.40 -0.79"}, "at_the_top": {"neighbours": {"N": {"count": 2, "shortest_Å": 1.7, "mean_Å": 1.72}, "W": {"count": 3, "shortest_Å": 2.62, "mean_Å": 2.9}}, "charge_e": 1.95, "volume_Å³": 9.3, "moment_μB": 0.0, "atoms_near": "N -0.32 -0.79 1.47; N -0.32 -0.98 -1.41; N -2.22 0.91 -0.02; W 2.18 1.45 -0.15; N 1.83 0.90 1.78; W -0.55 0.44 -2.87; W -0.44 -2.81 1.30; N -2.34 -2.12 0.04; N 3.15 -0.30 -0.73; W 0.14 3.20 -0.79; W 1.01 2.64 1.86; W 0.32 -3.19 -1.27; W -1.86 -2.08 -2.18; W -1.23 -0.62 3.27; N -0.78 3.30 1.15"}, "moving_most_across_the_top": "the guest", "at_the_end": {"neighbours": {"N": {"count": 4, "shortest_Å": 1.68}, "W": {"count": 3, "shortest_Å": 2.79, "mean_Å": 2.97}}, "charge_e": 3.16, "volume_Å³": 3.4, "moment_μB": 0.0}, "jump_Å": 1.67, "neighbours_left_behind": 1, "other_atoms_that_moved_over_1_Å": [], "band": [[0.0, 0.0], [0.1, 0.03], [0.4, 0.1], [0.8, -0.08], [1.0, -0.46], [1.1, -0.75], [1.2, -0.6], [1.5, -1.02], [1.7, -1.36]], "moved_with_spin": false, "rise_in_the_cell's_pressure_from_start_to_top_GPa": 0.04, "estimated_change_at_a_relaxed_volume_eV": {"barrier": 0.0}}}, {"hop": 3, "cell": 2, "between_sites_of": "W", "substitution_energy_eV": {"r²SCAN": -0.48, "PBEsol": -0.31, "RPBE": -0.25}, "activation_over_the_host's_own_atom_eV": {"r²SCAN": -1.02, "PBEsol": -1.1, "RPBE": -1.02}, "barrier_of_the_host's_own_atom_eV": {"r²SCAN": 1.75, "PBEsol": 1.77, "RPBE": 1.7}, "vacancy's_formation_energy_with_no_guest_eV": {"r²SCAN": 1.21, "PBEsol": 1.61, "RPBE": 0.85}, "in_r²SCAN": {"with_no_vacancy": {"distance_from_the_site_Å": 0.4, "neighbours": {"N": {"count": 4, "shortest_Å": 1.73, "mean_Å": 1.77}, "W": {"count": 4, "shortest_Å": 2.77, "mean_Å": 2.94}}, "charge_e": 3.12, "volume_Å³": 3.4, "moment_μB": 0.0}, "at_the_start": {"neighbours": {"N": {"count": 4, "shortest_Å": 1.67, "mean_Å": 1.76}, "W": {"count": 3, "shortest_Å": 2.76, "mean_Å": 2.92}}, "charge_e": 3.14, "volume_Å³": 3.5, "moment_μB": 0.0, "atoms_near": "N -1.57 -0.40 -0.39; N 0.83 1.32 -0.81; N 1.39 -1.09 -0.24; N -0.20 0.82 1.62; W 0.45 2.61 0.77; W 2.74 0.57 -0.53; N 0.28 -2.25 1.79; W 2.08 -1.57 1.78; N 2.40 0.36 2.18; W -2.92 -1.48 0.12; W 1.40 -2.78 -1.54; N -2.62 -1.05 2.13; W -1.33 0.13 3.31"}, "at_the_top": {"neighbours": {"N": {"count": 3, "shortest_Å": 1.63, "mean_Å": 1.69}, "W": {"count": 2, "shortest_Å": 2.85, "mean_Å": 2.85}}, "charge_e": 2.99, "volume_Å³": 4.8, "moment_μB": 0.0, "atoms_near": "N -1.61 -0.25 0.01; N 0.85 1.40 -0.51; N 1.41 -1.01 0.14; N -0.29 1.09 2.23; W 0.41 2.57 1.15; W 2.77 0.68 -0.11; N 0.24 -2.10 2.21; W 1.38 -2.69 -1.17; W 2.04 -1.43 2.19; W -2.98 -1.38 0.56; N -0.16 0.08 -3.42; N 2.35 0.49 2.61"}, "moving_most_across_the_top": "the guest", "at_the_end": {"neighbours": {"N": {"count": 4, "shortest_Å": 1.72, "mean_Å": 1.75}, "W": {"count": 2, "shortest_Å": 3.1, "mean_Å": 3.13}}, "charge_e": 3.17, "volume_Å³": 3.3, "moment_μB": 0.0}, "jump_Å": 1.97, "neighbours_left_behind": 4, "other_atoms_that_moved_over_1_Å": [], "band": [[0.0, 0.0], [0.1, 0.11], [0.5, 0.39], [1.0, 0.1], [1.3, 0.06], [1.4, -0.03], [1.4, -0.09], [1.6, 0.22], [1.8, -0.5], [2.0, -1.0]], "moved_with_spin": false, "rise_in_the_cell's_pressure_from_start_to_top_GPa": 0.07, "estimated_change_at_a_relaxed_volume_eV": {"barrier": 0.0}}}, {"hop": 4, "cell": 3, "between_sites_of": "W", "no_binding": "The guest's places with and without the vacancy are 1.6 Å apart, so the difference between two sites might count as binding.", "doubts": ["At the start, the guest lies over 1 Å from its place in the hop of the host's own atom."], "substitution_energy_eV": {"r²SCAN": 0.37, "PBEsol": 0.51, "RPBE": 0.38}, "barrier_of_the_host's_own_atom_eV": {"r²SCAN": 1.4, "PBEsol": 1.37, "RPBE": 1.48}, "vacancy's_formation_energy_with_no_guest_eV": {"r²SCAN": 0.33, "PBEsol": 0.96, "RPBE": -0.12}, "in_r²SCAN": {"with_no_vacancy": {"distance_from_the_site_Å": 0.3, "neighbours": {"N": {"count": 5, "shortest_Å": 1.76, "mean_Å": 1.87}, "W": {"count": 3, "shortest_Å": 2.53, "mean_Å": 2.76}}, "charge_e": 3.06, "volume_Å³": 3.4, "moment_μB": 0.0}, "at_the_start": {"neighbours": {"N": {"count": 4, "shortest_Å": 1.72, "mean_Å": 1.73}, "W": {"count": 1, "shortest_Å": 2.89, "mean_Å": 2.89}}, "charge_e": 3.17, "volume_Å³": 3.3, "moment_μB": 0.0, "atoms_near": "N 1.15 -0.35 -1.23; N -1.42 0.44 -0.88; N 0.72 1.31 0.86; N -0.90 -1.18 0.94; N 1.55 -1.22 2.01; W -2.79 -0.54 0.54; N -0.63 -2.29 -2.13; W 2.61 0.59 1.79; W -1.96 -0.55 -2.54; N 1.34 -2.98 0.01; W 0.16 -2.72 1.85; W 0.68 -1.09 -3.06; W 1.11 3.17 -0.19; W 3.07 -0.12 -1.44; W 0.21 2.12 2.68; N -1.01 3.28 -0.30; W -2.45 2.11 -1.38"}, "at_the_top": {"neighbours": {"N": {"count": 4, "shortest_Å": 1.69, "mean_Å": 1.83}, "W": {"count": 4, "shortest_Å": 2.93, "mean_Å": 2.99}}, "charge_e": 3.06, "volume_Å³": 3.9, "moment_μB": 0.0, "atoms_near": "N 1.38 0.40 -0.89; N -0.86 -0.75 1.26; N -1.33 0.90 -0.57; N -0.46 -1.40 -1.65; N 1.00 1.91 1.18; N 1.51 -2.12 0.30; W -2.72 0.15 1.06; W 1.01 -0.30 -2.76; N 1.73 -0.45 2.37; W -2.04 0.01 -2.22; W 0.44 -1.94 2.31; W 0.92 -2.88 -1.55; W 3.31 0.72 -1.01; W -2.28 2.61 -0.90"}, "moving_most_across_the_top": "the guest", "at_the_end": {"neighbours": {"N": {"count": 5, "shortest_Å": 1.75, "mean_Å": 1.85}, "W": {"count": 5, "shortest_Å": 2.81, "mean_Å": 2.95}}, "charge_e": 3.15, "volume_Å³": 3.4, "moment_μB": 0.0}, "jump_Å": 1.39, "neighbours_left_behind": 1, "other_atoms_that_moved_over_1_Å": [], "band": [[0.0, 0.0], [0.0, 0.06], [0.1, 0.12], [0.1, 0.1], [0.1, 0.17], [0.1, 0.26], [0.1, 0.34], [0.3, 0.55], [0.8, 1.66], [1.2, 1.28], [1.4, 1.22]], "moved_with_spin": false, "rise_in_the_cell's_pressure_from_start_to_top_GPa": -0.57, "estimated_change_at_a_relaxed_volume_eV": {"barrier": -0.02}}}], "run_times": ["r²SCAN relaxations and elastic bands in our DFT code, for a hop into a vacancy, 4 runs (111 atoms): 33 to 55 s each on one H200.", "searches for lower electronic states, and single points in r²SCAN, PBEsol and RPBE, in our DFT code, 9 runs (111 to 112 atoms): 30 to 101 s each on one H200.", "a search for paths on the learned potential PET-MAD-S 1.6, 4 runs (111 atoms): 156 to 1,064 s each on 4 vCPUs (AMD EPYC).", "r²SCAN relaxations and elastic bands in our DFT code, for a hop into a vacancy, 4 runs (111 atoms): 630 to 1,282 s each on 16 vCPUs (AMD EPYC).", "r²SCAN relaxations in our DFT code, of a guest on the host's site, 4 runs (112 atoms): 188 to 272 s each on 8 vCPUs (AMD EPYC).", "searches for lower electronic states, and single points in r²SCAN, PBEsol and RPBE, in our DFT code, 4 runs (112 atoms): 789 to 1,090 s each on 16 vCPUs (AMD EPYC).", "r²SCAN relaxation of an element's crystal in our DFT code, 2 runs (1 to 2 atoms): 6 to 9 s each on 8 vCPUs (AMD EPYC).", "PBEsol relaxation of an element's crystal in our DFT code, 2 runs (1 to 2 atoms): 5 to 7 s each on 8 vCPUs (AMD EPYC).", "RPBE relaxation of an element's crystal in our DFT code, 2 runs (1 to 2 atoms): 6 to 8 s each on 8 vCPUs (AMD EPYC).", "searches for lower electronic states, and single points in r²SCAN, PBEsol and RPBE, in our DFT code, 2 runs (112 atoms): 30 to 36 s each on one H100."]}